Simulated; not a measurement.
{"formula": "Ba10Cu5O17", "space_group": "P-1", "property": "effective masses", "method": {"name": "HSE06 without spin–orbit coupling or phonons, as the bare bands' conductivity masses, averaged over each edge's carriers at 300 K", "program": "dft", "known_error": "We have no test on magnets, and in our tests on 15 crystals without moments and with gaps over 1 eV, HSE06's electron masses were typically 10% from the measured ones, while holes' are less sure."}, "notes": ["Holes at 300 K, from the DFT code's levels in HSE06, without spin–orbit coupling, which isn't set up here for magnets. The sums are on a k-mesh of 2,304 points, which is filled where there are carriers. HSE06's levels were found at 2,254 distinct points, and give a gap of 1.07 eV.", "HSE06 can hold up moments and open a false gap in a compound of more than divalent copper that is really a metal.", "The remaining notes are on the crystal's structure and ground state.", "Without a U, r²SCAN can turn an insulating oxide or halide with moments into a metal.", "r²SCAN can give a metal moments that are too large, or that the real one lacks, and can choose the wrong order."], "caution": "Some of these results are doubtful; see the notes after them.", "values": {"electron_mass_mₑ": null, "hole_mass_mₑ": 1.7, "hole_mass_in_the_lightest_direction_mₑ": 0.63, "hole_mass_in_the_heaviest_direction_mₑ": 16, "hole_density_of_states_mass_mₑ": 2.7, "effective_density_of_valence_states_at_300_K_per_cm3": 1.1e+20}, "structure": {"cell": {"a": 5.707, "b": 8.989, "c": 10.693, "alpha": 93.84, "beta": 91.67, "gamma": 107.13}, "sites": [["Ba", "2i", 0.0351, 0.0304, 0.684], ["Ba", "2i", 0.1995, 0.3733, 0.9109], ["Ba", "2i", 0.2185, 0.4288, 0.283], ["Ba", "2i", 0.3956, 0.7729, 0.5127], ["Ba", "2i", 0.4111, 0.8253, 0.882], ["Cu", "1a", 0, 0, 0], ["Cu", "2i", 0.2074, 0.3988, 0.6008], ["Cu", "2i", 0.3831, 0.7929, 0.206], ["O", "1h", 0.5, 0.5, 0.5], ["O", "2i", 0.0774, 0.6917, 0.3072], ["O", "2i", 0.0884, 0.1759, 0.1161], ["O", "2i", 0.0988, 0.2291, 0.4747], ["O", "2i", 0.2786, 0.0854, 0.914], ["O", "2i", 0.28, 0.5842, 0.711], ["O", "2i", 0.2849, 0.632, 0.0748], ["O", "2i", 0.4107, 0.2968, 0.7036], ["O", "2i", 0.4524, 0.9812, 0.3089]], "relaxed_in": "r²SCAN", "starting_structure": "a calculated one from the Materials Project"}, "ground_state": {"method": "r²SCAN", "program": "dft", "energy_above_hull_meV_per_atom": 40, "magnetic_order": "antiferromagnetic"}, "notes_on_the_results": {"notes": ["The electrons' masses in HSE06 aren't settled, since the electrons settled in different states in two runs of HSE06.", "Over all their valleys, the conductivity mass is 0.63 mₑ at 42° from the normal to the bc plane, 8.20 at 42° from a and 16.4 at 37° from the normal to the ac plane, with a harmonic mean of 1.68. The density-of-states mass is 2.70 mₑ, and so the complexity factor is 2.0, which is that mass over the conductivity mass's harmonic mean in all three directions, both unrounded, to the power 3/2. Among the calculated states within 0.1 eV of the edge, the next band of its spin lies at least 0.04 eV lower at the same wavevector.", "The magnetic cell is twice as large as the crystal's primitive cell. That folds the bands, so the next band can be the same one, brought from another wavevector.", "In these bands the largest site moment is 0.74 μB, against r²SCAN's 0.35 μB. The masses are averaged over any magnetic domains, with the moments held in their order, which a real crystal may have lost at 300 K.", "HSE06's run for the gap ends with other moments than the ground state's: the net moment per formula unit goes from 0.00 to 1.00 μB."]}, "run_times": {"this_property": ["HSE06 single point with band energies, 298 runs (64 atoms, 6 k-points, spin-polarised): from 2.9 min (bands at 1 k-point) to 8.3 min (bands at 8 k-points) on 32 vCPUs, summing to 24 h."]}}